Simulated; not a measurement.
{"formula": "Cu2ZnSiSe3S", "space_group": "Cm", "property": "lattice thermal conductivity", "of": {"temperature_K": 600}, "method": {"name": "the phonons' Boltzmann equation with three-phonon, four-phonon and isotope scattering, and wave-like tunnelling between branches, on forces from r²SCAN", "program": "The DFT code, phono3py 4.13 and FourPhonon 1.3, with our own scripts for the force constants", "known_error": "In our test of r²SCAN near 300 K on 7 crystals with such strongly damped phonons, it was typically a factor of 1.4 from the measured value, and mostly too low."}, "notes": ["Se and S are ordered here on sites with like surroundings, over which a real sample may mix them at random. The conductivity is the ordered model's. Scattering by disorder is left out, so the disordered alloy's may be several times lower, above all where it mixes unlike masses.", "The conductivity is a mean over directions, for the perfect lattice as it is at 0 K, whether or not that survives to this temperature.", "The force constants were fitted to the forces in 178 randomly displaced supercells, with Born charges found by perturbation theory with r²SCAN.", "The strongest bonds set the cubic forces' share, which says little of a loosely held atom.", "The carriers' medians are weighted by the heat that each mode carries, and that of the free path needn't be the product of the other two. These medians follow whichever modes still carry the heat, so more scattering can raise them.", "Branches are counted from the lowest at each wavevector.", "The phonons' mesh has 1,458 wavevectors, and a listed mode's share of the heat is that of all its equivalent wavevectors together. The modes nearest Γ also stand for the longer waves that the mesh misses, so their shares, and those of the lowest frequencies, depend on the mesh. The four-phonon rates are sampled at random, so the lifetime and share of a mode that is scattered mostly that way can be far off.", "Tunnelling between branches is in the conductivity, and is left out of the shares of the heat and of the medians.", "The grains' walls are taken to scatter every phonon. The values by axis within one grain have the bulk crystal's tunnelling.", "An element's sites are numbered in the order in which the structure lists them.", "Wavevectors q are in the reciprocal axes of the conventional cell.", "The remaining notes are on the crystal's structure and ground state.", "r²SCAN puts Cu's and Ag's filled d levels too high, so such a compound's gap is typically 0.6 to 1.1 eV too narrow, and can close."], "caution": "Some of these results are doubtful; see the notes after them.", "values": {"conductivity_W_per_m_K": 2.4, "conductivity_by_axis_W_per_m_K": {"a": 2.4, "b": 2.5, "c": 2.4}, "isotopically_pure_conductivity_W_per_m_K": 2.5, "conductivity_in_100_nm_grains_W_per_m_K": 1.4, "conductivity_by_axis_within_one_100_nm_grain_W_per_m_K": {"a": 1.5, "b": 1.5, "c": 1.4}, "frequency_below_which_heat_is_carried_in_100_nm_grains_cm-1": {"50%": 41, "90%": 83}, "percent_of_heat_by_the_lowest_three_branches_in_100_nm_grains": 85, "lattice_thermal_diffusivity_mm2_per_s": 1.2, "isochoric_heat_capacity_MJ_per_m3_K": 2.0, "heat_carriers": {"median_free_path_nm": 75, "median_speed_km_per_s": 2.5, "median_lifetime_ps": 25, "percent_of_heat_capacity_that_carries_half_the_heat": 0.23}, "frequency_below_which_heat_is_carried_cm-1": {"50%": 31, "90%": 61}, "percent_of_heat_by_frequency_cm-1": {"0 to 20": 26, "20 to 30": 19, "30 to 40": 21, "40 to 50": 13, "50 to 60": 10, "60 to 70": 3, "70 to 80": 2, "80 to 90": 2, "over 90": 4}, "percent_of_heat_by_branch": {"1": 36, "2": 31, "3": 24, "4": 1, "5": 1, "6": 2, "7 to 24": 4}, "modes_that_carry_the_most_heat": [{"branch": 1, "at": "q = (1/9, 1/9, 0)", "equivalent_wavevectors": 4, "frequency_cm-1": 18, "speed_km_per_s": 2.7, "lifetime_ps": 86, "percent_of_heat": 3.1}, {"branch": 3, "at": "q = (0, 1/9, 0)", "equivalent_wavevectors": 2, "frequency_cm-1": 24, "speed_km_per_s": 4.9, "lifetime_ps": 53, "percent_of_heat": 3.0}, {"branch": 1, "at": "q = (1/9, 1/9, −1/9)", "equivalent_wavevectors": 4, "frequency_cm-1": 17, "speed_km_per_s": 2.8, "lifetime_ps": 82, "percent_of_heat": 3.0}, {"branch": 2, "at": "q = (1/9, 0, 0)", "equivalent_wavevectors": 2, "frequency_cm-1": 14, "speed_km_per_s": 2.4, "lifetime_ps": 160, "percent_of_heat": 2.8}, {"branch": 3, "at": "q = (1/9, 1/9, −1/9)", "equivalent_wavevectors": 4, "frequency_cm-1": 36, "speed_km_per_s": 4.6, "lifetime_ps": 26, "percent_of_heat": 2.6}, {"branch": 3, "at": "q = (1/9, 1/9, 0)", "equivalent_wavevectors": 4, "frequency_cm-1": 36, "speed_km_per_s": 4.6, "lifetime_ps": 25, "percent_of_heat": 2.5}, {"branch": 2, "at": "q = (1/9, 0, −1/9)", "equivalent_wavevectors": 2, "frequency_cm-1": 13, "speed_km_per_s": 2.3, "lifetime_ps": 140, "percent_of_heat": 2.4}, {"branch": 3, "at": "q = (0, 0, 1/9)", "equivalent_wavevectors": 2, "frequency_cm-1": 31, "speed_km_per_s": 4.4, "lifetime_ps": 40, "percent_of_heat": 2.3}], "heat_capacity_weighted_anharmonic_linewidth_percent_of_frequency": 6.1, "that_linewidth_without_four_phonon_scattering_percent": 3.8, "cubic_forces_at_classical_thermal_displacements_percent_of_harmonic": 29, "four_phonon_percent_of_heat_carrying_phonons_scattering": 20, "tunnelling_percent_of_conductivity": 7}, "structure": {"cell": {"a": 7.674, "b": 7.729, "c": 6.656, "beta": 124.82}, "sites": [["Cu", "4b", 0, 0.235, 0], ["Zn", "2a", 0.4854, 0, 0.4802], ["Si", "2a", 0.9984, 0, 0.4817], ["Se", "2a", 0.6321, 0, 0.2303], ["Se", "4b", 0.1197, 0.2372, 0.736], ["S", "2a", 0.1079, 0, 0.2447]], "relaxed_in": "r²SCAN", "starting_structure": "a calculated one from the Open Quantum Materials Database"}, "ground_state": {"method": "r²SCAN", "program": "dft", "energy_above_hull_meV_per_atom": 10, "magnetic_order": "none"}, "notes_on_the_results": {"notes": ["The conductivity would be 24% higher without four-phonon scattering, and unchanged in the relaxation-time approximation.", "Our own correction for the longest sound waves, which phono3py's mesh samples poorly, gives 17% of the conductivity.", "Tunnelling isn't calculated again for the mean values without four-phonon scattering, with one isotope of each element and in grains, but is held at 0.17 W/(m K).", "By the fitted force constants, the lowest optical mode at Γ is 68 cm⁻¹, moving the atoms mostly along b, with 39% of its kinetic energy on Cu, 34% on Se (23% on Se2 and 10% on Se1) and 25% on Zn; and the lowest mode of the waves that double the cell, at q = (1, 0, 1/2), is 50 cm⁻¹, moving the atoms mostly along a, with 57% of its kinetic energy on Cu and 43% on Se (42% on Se2).", "At 600 K its phonons are strongly damped. Heat then also shifts their frequencies, which is left out, and can change the value by a third or more.", "A separate calculation of its harmonic spectrum, by frozen waves, found no imaginary mode at its own wavevectors."]}, "run_times": {"this_property": ["Drawing of randomly displaced supercells: 1 s on 4 vCPUs (Intel Xeon).", "r²SCAN single point, 82 runs: from 12 s (40 atoms, 9 k-points) to 41 s (40 atoms, 24 k-points) on 16 vCPUs (AMD EPYC), summing to 23 min.", "r²SCAN single point, 100 runs: from 21 s (24 atoms, 9 k-points) to 72 s (40 atoms, 2×2×2 k-mesh) on 4 vCPUs (AMD EPYC), summing to 66 min.", "r²SCAN DFPT permittivity and Born charges with their ground state (8 atoms, 128 k-points, 432-point k-mesh for the density and further k-points of its own for the field's response): 2.6 min on 16 vCPUs (AMD EPYC).", "phono3py and FourPhonon, phonon Boltzmann transport with three-phonon scattering and randomly sampled four-phonon processes, after a fit of force constants to given forces (8 atoms, 1,458 three-phonon q-points): 4.2 min on 16 vCPUs (AMD EPYC).", "Together these used 12 vCPU-hours."]}}